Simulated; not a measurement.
{"material": "amorphous Sc₀.₇La₀.₃O₁.₅ on monolayer WS₂", "family": "amorphous insulators on monolayer channels", "design": {"channel": "WS2", "host": "Sc", "guest": "La", "share": 0.3, "nitrogen": 0}, "what": "one periodic stack of amorphous Sc₀.₇La₀.₃O₁.₅ and monolayer WS₂, with two interfaces", "formula": "La13Sc31W12H8O70S24", "method": "A stack is periodic, with one perfect trigonal prismatic sheet of 12 formula units between the two faces of a film of the insulator. The film was melted and quenched alone by the learned potential PET-MAD, with every mass set to 25 u, and four hydrogens on each face, which extra anions balance (two H₂O in an oxide). Restraints kept it within 21 Å, the anions apart, and each hydrogen on an anion near its face. That potential, with D3's dispersion, laid the sheet on the film and set the stack's height. Then r²SCAN+rVV10 relaxed its atoms for up to about eight steps at Γ, and r²SCAN at one other k-point lined up the sheet and the film's middle by the potentials at their atoms. The insulator's edges are medians over 6 cells of the glass alone, which PET-MAD quenched and r²SCAN relaxed. They are from PBE0 with 1/ε∞ of exact exchange, in one snapshot of PET-MAD's zero-point and 300 K vibrations. The sheet is cut from the 2H crystal, as r²SCAN+rVV10 relaxes that. Its edges are the free sheet's in HSE06, each moved as spin–orbit coupling moves r²SCAN's. The code is our DFT code, but for the crystal, the spin–orbit shifts and the glass's ε∞, which are VASP's.", "check_against_measurements": {"summary": "This method failed its check, against 20 barriers for holes by photoemission on MoS₂ and WS₂ of one or more layers. A change of insulator was 1.31 eV off (root mean square), where 0.5 was allowed and predicting no change gives 1.28. The values were 1.0 eV off, and the worst, one each of TiO₂ and ZnO, 2.5 eV. Three changes of channel on silica were 0.95 eV off, against 0.57. Six conduction edges by internal photoemission were from 0.4 eV too low to 1.4 eV too high. These figures are from before hydrogen was tethered to the anions in the melt. The channel's gap, which the barrier for electrons subtracts, is unchecked, as are the density, the permittivity and the bonds.", "properties": {}}, "caveats": ["The barriers rest on the dipoles of the film's faces, which the potential and the assumed amount of hydrogen set, and the standard errors leave that out. The potential feels no long-range field, and nothing keeps a film unpolarised. So a stack's barriers are for the film's middle, between faces whose own can differ by 2 eV. An insulator that is grown on a sheet may meet it quite differently, and its screening of the sheet's gap isn't included.", "A stack has a gap if r²SCAN gives it over 0.3 eV at its one k-point. The others are averaged in, and the mean is unsound if they are the majority.", "By our own rule, a cell is partly crystallised if its cations' strongest Bragg peak is over half a perfect crystal's. Glassy ones have 0.15 to 0.4 of it, and some lie between.", "The hybrid's gaps of these glasses can miss those of real films by about 2 eV either way. Silica's is 9.9 eV against a measured 8.9 (Afanas'ev and Stesmans, 2000).", "The quick quench leaves defects in some films, such as molecules of water, or silicon with under four anions."], "this_stack": {"electron_barrier_ev": 2.921, "hole_barrier_ev": 0.728, "r2scan_gap_at_one_k_point_ev": 1.902}, "mean_of_all_stacks": {"electron_barrier_ev": 3.158, "hole_barrier_ev": 0.491, "percent_with_a_gap": 100.0}, "partly_crystallised": false, "strongest_bragg_peak_of_the_cations": 0.343, "closest_pair_across_without_hydrogen": {"atoms": "S–O", "angstrom": 2.81}, "hydrogens_on_no_anion": 0, "oxygens_with_two_or_more_hydrogens": 0, "quench_ps": 14.4, "structure_from_learned_potential": {"lattice_angstrom": [[10.97, 0.0, 0.0], [-5.485, 9.5, 0.0], [0.0, 0.0, 23.873]], "sites_fractional": [["W", 0.1929, 0.6795, 0.0586], ["S", 0.8559, 0.345, 0.9933], ["S", 0.8562, 0.347, 0.1246], ["W", 0.3556, 0.0121, 0.0589], ["S", 0.0249, 0.6802, 0.994], ["S", 0.0252, 0.6801, 0.1212], ["W", 0.1895, 0.1791, 0.0593], ["S", 0.8575, 0.8478, 0.9951], ["S", 0.8574, 0.846, 0.1252], ["W", 0.3564, 0.513, 0.0598], ["S", 0.0229, 0.1789, 0.9941], ["S", 0.0227, 0.1802, 0.1245], ["W", 0.5224, 0.8452, 0.0596], ["S", 0.1906, 0.512, 0.9937], ["S", 0.1891, 0.5128, 0.1254], ["W", 0.5236, 0.3467, 0.0589], ["S", 0.1898, 0.0137, 0.9936], ["S", 0.1903, 0.0133, 0.125], ["W", 0.6897, 0.6805, 0.0596], ["S", 0.3561, 0.346, 0.9941], ["S", 0.3577, 0.3463, 0.1241], ["W", 0.8562, 0.0128, 0.0599], ["S", 0.5222, 0.6789, 0.9944], ["S", 0.523, 0.6794, 0.1254], ["W", 0.6902, 0.1796, 0.0592], ["S", 0.358, 0.847, 0.9933], ["S", 0.3565, 0.8465, 0.1247], ["W", 0.8561, 0.5115, 0.0581], ["S", 0.5226, 0.1791, 0.9937], ["S", 0.5226, 0.1795, 0.1245], ["W", 0.0243, 0.8485, 0.0589], ["S", 0.6898, 0.5145, 0.9931], ["S", 0.692, 0.5141, 0.1239], ["W", 0.0229, 0.3465, 0.0592], ["S", 0.6894, 0.0112, 0.994], ["S", 0.6888, 0.0127, 0.1249], ["O", 0.9532, 0.7632, 0.8776], ["Sc", 0.057, 0.9568, 0.5811], ["La", 0.1823, 0.3772, 0.5269], ["Sc", 0.4802, 0.1075, 0.8447], ["O", 0.3034, 0.3826, 0.4451], ["O", 0.3661, 0.4341, 0.3427], ["O", 0.177, 0.0198, 0.6604], ["La", 0.3616, 0.3609, 0.7772], ["O", 0.1019, 0.1651, 0.3858], ["O", 0.9054, 0.4506, 0.7844], ["O", 0.1204, 0.7924, 0.7828], ["Sc", 0.9856, 0.025, 0.4476], ["Sc", 0.1733, 0.9181, 0.3487], ["O", 0.5589, 0.7895, 0.6975], ["O", 0.7545, 0.1877, 0.4055], ["La", 0.7259, 0.5863, 0.8392], ["Sc", 0.3284, 0.247, 0.3872], ["O", 0.2212, 0.5909, 0.3704], ["O", 0.9712, 0.0193, 0.8293], ["O", 0.2318, 0.8127, 0.3027], ["Sc", 0.4633, 0.5744, 0.4131], ["O", 0.2402, 0.1123, 0.7794], ["O", 0.84, 0.041, 0.3078], ["O", 0.5671, 0.3412, 0.8281], ["O", 0.1523, 0.1851, 0.5789], ["Sc", 0.2831, 0.9053, 0.6216], ["O", 0.5051, 0.9698, 0.3644], ["Sc", 0.9931, 0.5942, 0.5539], ["O", 0.1886, 0.7088, 0.5085], ["O", 0.1214, 0.2891, 0.7563], ["Sc", 0.3286, 0.202, 0.6124], ["Sc", 0.4733, 0.584, 0.2794], ["Sc", 0.5221, 0.126, 0.4133], ["O", 0.8277, 0.5071, 0.6112], ["O", 0.5234, 0.1283, 0.7605], ["O", 0.9454, 0.6558, 0.2396], ["O", 0.6174, 0.5828, 0.4574], ["La", 0.6411, 0.6568, 0.5516], ["O", 0.1113, 0.7908, 0.4132], ["O", 0.8257, 0.8853, 0.4065], ["O", 0.6845, 0.161, 0.8713], ["Sc", 0.6309, 0.4109, 0.6489], ["O", 0.401, 0.8225, 0.6051], ["Sc", 0.2272, 0.913, 0.4804], ["Sc", 0.8764, 0.3294, 0.6285], ["O", 0.5246, 0.281, 0.3622], ["O", 0.553, 0.7311, 0.347], ["O", 0.9938, 0.409, 0.5573], ["Sc", 0.7991, 0.0293, 0.5679], ["O", 0.3067, 0.0656, 0.42], ["La", 0.6982, 0.9572, 0.8398], ["O", 0.256, 0.1186, 0.3173], ["O", 0.4119, 0.295, 0.6922], ["O", 0.5576, 0.5942, 0.7856], ["O", 0.339, 0.6464, 0.2659], ["O", 0.7092, 0.2561, 0.2681], ["O", 0.0492, 0.3921, 0.4482], ["O", 0.6788, 0.7304, 0.2472], ["Sc", 0.7337, 0.5886, 0.2497], ["Sc", 0.8407, 0.2963, 0.4863], ["Sc", 0.4019, 0.7696, 0.5238], ["O", 0.2915, 0.0331, 0.5551], ["O", 0.3821, 0.5838, 0.5612], ["Sc", 0.768, 0.8246, 0.3231], ["O", 0.8538, 0.8844, 0.5914], ["La", 0.0891, 0.5636, 0.2814], ["Sc", 0.6627, 0.6851, 0.715], ["O", 0.0703, 0.7713, 0.6063], ["La", 0.4415, 0.2219, 0.2606], ["O", 0.6921, 0.7563, 0.8831], ["O", 0.7252, 0.1817, 0.5609], ["Sc", 0.3, 0.7881, 0.782], ["O", 0.7741, 0.0495, 0.756], ["O", 0.8972, 0.519, 0.4791], ["Sc", 0.3423, 0.0804, 0.7185], ["O", 0.4368, 0.7213, 0.4469], ["La", 0.7343, 0.4869, 0.4044], ["O", 0.1971, 0.2104, 0.2343], ["La", 0.9697, 0.6707, 0.7027], ["La", 0.3548, 0.6353, 0.6597], ["La", 0.6074, 0.0251, 0.6879], ["O", 0.5145, 0.331, 0.5761], ["Sc", 0.5332, 0.1603, 0.5442], ["Sc", 0.1186, 0.9389, 0.8336], ["La", 0.6507, 0.9318, 0.4325], ["O", 0.9396, 0.5039, 0.3585], ["O", 0.8919, 0.1106, 0.4933], ["O", 0.9933, 0.9006, 0.3023], ["Sc", 0.1566, 0.3827, 0.3827], ["O", 0.4557, 0.1003, 0.6385], ["O", 0.8692, 0.8095, 0.728], ["O", 0.2617, 0.5967, 0.7609], ["O", 0.719, 0.2867, 0.6832], ["O", 0.0536, 0.4828, 0.6733], ["O", 0.7441, 0.6227, 0.3299], ["O", 0.4708, 0.9095, 0.8273], ["O", 0.457, 0.9813, 0.4871], ["O", 0.8592, 0.1339, 0.6444], ["O", 0.7238, 0.5161, 0.7282], ["O", 0.6279, 0.8623, 0.5322], ["O", 0.5871, 0.5769, 0.6434], ["O", 0.6307, 0.2728, 0.4748], ["La", 0.9754, 0.0619, 0.7178], ["Sc", 0.0748, 0.5944, 0.426], ["Sc", 0.0667, 0.4358, 0.7524], ["O", 0.5303, 0.442, 0.243], ["O", 0.0488, 0.9264, 0.4982], ["Sc", 0.0604, 0.129, 0.2999], ["Sc", 0.8232, 0.2087, 0.3268], ["O", 0.0354, 0.3157, 0.3103], ["O", 0.3256, 0.8709, 0.7051], ["O", 0.2915, 0.0091, 0.8754], ["Sc", 0.7043, 0.3341, 0.7637], ["Sc", 0.3823, 0.7741, 0.3363], ["H", 0.9917, 0.8404, 0.2718], ["H", 0.735, 0.2453, 0.2305], ["H", 0.1789, 0.252, 0.2023], ["H", 0.9838, 0.6855, 0.2022], ["H", 0.0263, 0.1205, 0.8321], ["H", 0.7435, 0.2352, 0.8959], ["H", 0.7677, 0.7933, 0.9105], ["H", 0.9999, 0.7245, 0.8994]]}, "structure_after_r2scan": {"lattice_angstrom": [[10.97, 0.0, 0.0], [-5.485, 9.5, 0.0], [0.0, 0.0, 23.873]], "sites_fractional": [["W", 0.2387, 0.7561, 0.0552], ["S", 0.9026, 0.422, 0.9889], ["S", 0.9034, 0.422, 0.1208], ["W", 0.4023, 0.0874, 0.0549], ["S", 0.0726, 0.7564, 0.9897], ["S", 0.0721, 0.757, 0.1197], ["W", 0.2366, 0.2551, 0.0559], ["S", 0.9032, 0.9217, 0.9897], ["S", 0.9041, 0.9221, 0.1216], ["W", 0.4032, 0.5886, 0.056], ["S", 0.07, 0.2546, 0.9896], ["S", 0.0691, 0.2566, 0.1205], ["W", 0.5695, 0.9216, 0.0562], ["S", 0.2379, 0.5892, 0.9894], ["S", 0.2354, 0.588, 0.1213], ["W", 0.5686, 0.4212, 0.0559], ["S", 0.2369, 0.09, 0.9895], ["S", 0.2372, 0.0883, 0.1213], ["W", 0.7364, 0.7558, 0.0558], ["S", 0.403, 0.422, 0.9899], ["S", 0.4025, 0.4217, 0.1218], ["W", 0.9033, 0.0879, 0.0557], ["S", 0.569, 0.7551, 0.9906], ["S", 0.5699, 0.7552, 0.1221], ["W", 0.7367, 0.255, 0.0551], ["S", 0.4044, 0.9222, 0.9892], ["S", 0.4032, 0.9222, 0.1217], ["W", 0.9039, 0.5886, 0.055], ["S", 0.569, 0.2549, 0.9896], ["S", 0.5691, 0.254, 0.1212], ["W", 0.071, 0.9235, 0.055], ["S", 0.7353, 0.5879, 0.9901], ["S", 0.737, 0.5884, 0.1209], ["W", 0.0696, 0.4225, 0.0546], ["S", 0.7365, 0.087, 0.9899], ["S", 0.7371, 0.0891, 0.1215], ["O", 0.9404, 0.7295, 0.8779], ["Sc", 0.0407, 0.931, 0.5831], ["La", 0.1633, 0.3498, 0.5288], ["Sc", 0.4442, 0.0889, 0.842], ["O", 0.2872, 0.3595, 0.4463], ["O", 0.3557, 0.4116, 0.344], ["O", 0.1606, 0.9943, 0.6641], ["La", 0.349, 0.34, 0.7793], ["O", 0.0884, 0.1425, 0.3864], ["O", 0.8965, 0.433, 0.7853], ["O", 0.1128, 0.7723, 0.7874], ["Sc", 0.9731, 0.0024, 0.4487], ["Sc", 0.1614, 0.8971, 0.3499], ["O", 0.543, 0.7668, 0.6994], ["O", 0.7378, 0.1625, 0.4082], ["La", 0.7077, 0.5664, 0.8372], ["Sc", 0.3131, 0.2242, 0.389], ["O", 0.2046, 0.5669, 0.3719], ["O", 0.972, 0.0026, 0.8305], ["O", 0.2187, 0.7897, 0.3041], ["Sc", 0.448, 0.5518, 0.4148], ["O", 0.2655, 0.0911, 0.7925], ["O", 0.8272, 0.0218, 0.3097], ["O", 0.5459, 0.3213, 0.8298], ["O", 0.133, 0.1586, 0.5824], ["Sc", 0.265, 0.8784, 0.6235], ["O", 0.4898, 0.9477, 0.3654], ["Sc", 0.9756, 0.5698, 0.5561], ["O", 0.1713, 0.6842, 0.5097], ["O", 0.1049, 0.2558, 0.7577], ["Sc", 0.3119, 0.1773, 0.615], ["Sc", 0.4622, 0.5608, 0.2815], ["Sc", 0.5063, 0.1015, 0.4158], ["O", 0.8113, 0.4813, 0.6138], ["O", 0.5125, 0.1027, 0.7594], ["O", 0.9354, 0.6343, 0.2354], ["O", 0.6024, 0.5622, 0.4593], ["La", 0.6227, 0.6291, 0.5544], ["O", 0.0984, 0.7678, 0.4137], ["O", 0.8139, 0.8643, 0.4071], ["O", 0.6673, 0.1632, 0.8596], ["Sc", 0.6151, 0.3846, 0.6528], ["O", 0.3868, 0.8009, 0.6055], ["Sc", 0.2118, 0.8893, 0.4819], ["Sc", 0.8611, 0.3066, 0.6305], ["O", 0.5112, 0.2578, 0.3639], ["O", 0.5401, 0.7077, 0.3481], ["O", 0.9764, 0.3847, 0.5585], ["Sc", 0.7837, 0.0048, 0.5684], ["O", 0.2902, 0.0425, 0.4213], ["La", 0.6793, 0.9477, 0.8398], ["O", 0.2433, 0.0983, 0.3176], ["O", 0.3941, 0.2671, 0.6946], ["O", 0.538, 0.5744, 0.787], ["O", 0.3252, 0.6197, 0.2676], ["O", 0.6963, 0.2303, 0.2687], ["O", 0.0326, 0.3671, 0.4491], ["O", 0.6689, 0.7119, 0.2473], ["Sc", 0.7259, 0.5722, 0.2499], ["Sc", 0.8237, 0.2715, 0.4876], ["Sc", 0.3858, 0.7451, 0.5244], ["O", 0.2737, 0.0081, 0.5574], ["O", 0.364, 0.5587, 0.5618], ["Sc", 0.7555, 0.8048, 0.3241], ["O", 0.8382, 0.8623, 0.595], ["La", 0.0752, 0.542, 0.2843], ["Sc", 0.6465, 0.6628, 0.7161], ["O", 0.0529, 0.746, 0.6088], ["La", 0.4404, 0.2034, 0.2664], ["O", 0.7089, 0.7629, 0.8808], ["O", 0.7074, 0.1549, 0.5625], ["Sc", 0.287, 0.7606, 0.7833], ["O", 0.7596, 0.0287, 0.7568], ["O", 0.8814, 0.4955, 0.4807], ["Sc", 0.3303, 0.0552, 0.7198], ["O", 0.4175, 0.7, 0.4457], ["La", 0.719, 0.4649, 0.4065], ["O", 0.1771, 0.1908, 0.2323], ["La", 0.9545, 0.6431, 0.7071], ["La", 0.338, 0.6128, 0.6611], ["La", 0.5916, 0.002, 0.6864], ["O", 0.4992, 0.3065, 0.5793], ["Sc", 0.5165, 0.1356, 0.5461], ["Sc", 0.1094, 0.9175, 0.8393], ["La", 0.6367, 0.9079, 0.4337], ["O", 0.9218, 0.4746, 0.3603], ["O", 0.8797, 0.088, 0.4948], ["O", 0.9804, 0.8797, 0.3037], ["Sc", 0.1419, 0.3595, 0.3844], ["O", 0.4385, 0.0761, 0.6401], ["O", 0.8527, 0.7831, 0.7306], ["O", 0.2447, 0.5666, 0.7626], ["O", 0.7075, 0.2662, 0.6866], ["O", 0.0398, 0.4566, 0.675], ["O", 0.7318, 0.6021, 0.3301], ["O", 0.449, 0.89, 0.831], ["O", 0.4409, 0.9585, 0.4884], ["O", 0.8421, 0.1097, 0.6453], ["O", 0.7057, 0.4903, 0.7328], ["O", 0.6122, 0.837, 0.5325], ["O", 0.5695, 0.5499, 0.6464], ["O", 0.6149, 0.25, 0.4767], ["La", 0.9528, 0.0325, 0.7149], ["Sc", 0.0603, 0.5709, 0.4285], ["Sc", 0.0516, 0.4057, 0.7539], ["O", 0.5244, 0.422, 0.242], ["O", 0.033, 0.9017, 0.5], ["Sc", 0.0473, 0.1087, 0.3003], ["Sc", 0.8111, 0.1895, 0.3297], ["O", 0.023, 0.2939, 0.3114], ["O", 0.3069, 0.8412, 0.7059], ["O", 0.2719, 0.9806, 0.8882], ["Sc", 0.6908, 0.3045, 0.7685], ["Sc", 0.369, 0.7505, 0.3388], ["H", 0.9789, 0.8182, 0.2737], ["H", 0.7177, 0.2103, 0.2317], ["H", 0.1717, 0.2592, 0.2089], ["H", 0.9862, 0.6841, 0.2021], ["H", 0.0261, 0.1043, 0.8272], ["H", 0.7152, 0.2378, 0.8863], ["H", 0.8059, 0.8063, 0.8934], ["H", 0.9887, 0.676, 0.8773]]}, "definitions": "The barrier for holes is the channel's valence edge less the insulator's, and that for electrons is the insulator's conduction edge less the channel's. By our own rule, the glass's valence edge passes over one filled level for every 20 anions, which in oxides usually puts it 0.2 to 0.7 eV under the highest, and with nitrogen can put it further. Its conduction edge passes over up to as many empty levels that are spread over fewer than ten atoms.", "run_times": ["r²SCAN and HSE06 on the channel in our DFT code, 2 runs (3 to 12 atoms): 22 to 28 s each on 16 vCPUs (AMD EPYC, Intel Xeon).", "melt, quench and vibrations of the glass with PET-MAD, 6 runs (100 atoms): 1,862 to 2,457 s each on 4 vCPUs (AMD EPYC).", "r²SCAN relaxation of the glass in our DFT code, 6 runs (100 atoms): 125 to 607 s each on 16 vCPUs (AMD EPYC, Intel Xeon).", "levels of the glass in our DFT code, once with HSE06 and twice with dielectric-dependent PBE0, 6 runs (100 atoms): 281 to 528 s each on 16 vCPUs (AMD EPYC).", "melt and quench of the film with PET-MAD, 16 runs (122 atoms): 1,379 to 2,052 s each on 4 vCPUs (AMD EPYC, Intel Xeon).", "relaxation of the sheet on the film with PET-MAD and D3, 16 runs (158 atoms): 393 to 631 s each on 4 vCPUs (AMD EPYC).", "r²SCAN+rVV10 relaxation of the stack in our DFT code, 16 runs (158 atoms): 63 to 123 s each on 16 vCPUs (AMD EPYC, Intel Xeon)."]}